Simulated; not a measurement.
{"formula": "Sc3IrO", "space_group": "Pm-3m", "property": "orbital make-up of the electronic states", "method": {"name": "r²SCAN, with Löwdin's projections of the states", "program": "our DFT code", "known_error": "In our tests on 61 crystals, our DFT code and VASP agreed within 0.05 eV on a centre and 1 point on a share nine times in ten, but another choice of orbitals often changes a share by 10 to 60% of itself, and typically moves a centre by 0.1 eV, or by 0.3 for an early metal's d and 0.7 for a metal's p."}, "notes": ["Our DFT code projects the states on free atoms' orbitals, made orthogonal by Löwdin's method, and our own script averages over energy, so counts and shares are approximate.", "A shell's centre is the mean energy of the middle 80% of its filled states, over all its element's atoms, and its marks are the means around their 10% and 90% points. Its count includes its share of the bonds, so a formally empty shell has one too.", "What a shell has below the lowest energy that is counted, as in the 2s bands of N, O and F, is left out, so its count can be short.", "Energies are from the Fermi level, and states are counted down to −12 eV. A shell may have gaps between its marks, so its centre is a mean and needn't be a level. Weight in a distant band can pull a mark far out, and the centre too.", "Densities of states are of both spins, and are converged to about 5%, except beside narrow peaks and in dips. Those at the Fermi level are averaged over about 0.1 eV, so beside a steep edge they take in its tail.", "The rest of the states lies in shells that aren't named, such as most elements' outer s, or in no orbital, as between the atoms. Most metals' empty p shells aren't projected on, so their neighbours' counts and shares take in part of that weight.", "The d shell of Sc is wide enough to take in part of the neighbours' states, so its weight in the filled states and at the Fermi level can be too high.", "These states are calculated without spin–orbit coupling, which would split Ir 5d."], "caution": "The crystal's structure or ground state is in some doubt; see the notes after the results.", "structure": {"cell": {"a": 4.291}, "sites": [["Sc", "3c", 0, 0.5, 0.5], ["Ir", "1a", 0, 0, 0], ["O", "1b", 0.5, 0.5, 0.5]], "relaxed_in": "r²SCAN", "starting_structure": "a calculated one from the Alexandria database"}, "values": {"filled_shells": {"Sc 3d": {"electrons_per_atom": 1.8, "centre_eV": -2.22, "lower_mark_eV": -6.7, "upper_mark_eV": -0.1}, "Ir 5d": {"electrons_per_atom": 8.1, "centre_eV": -2.38, "lower_mark_eV": -2.9, "upper_mark_eV": -1.4}, "O 2p": {"electrons_per_atom": 4.9, "centre_eV": -7.13, "lower_mark_eV": -7.9, "upper_mark_eV": -6.3}}, "states_at_the_fermi_level_per_eV_per_atom": 1.01, "mean_states_per_eV_per_atom_in_ranges_from_the_fermi_level": {"−1.5 to 0 eV": 0.53, "−0.3 to 0 eV": 1.13, "0 to 0.3 eV": 1.0, "0 to 1.5 eV": 0.72}, "shares_at_the_fermi_level_percent": {"Sc 3d": 71, "Ir 5d": 11, "the rest": 18}, "states_at_the_fermi_level_per_eV_per_atom_of_its_element": {"Sc 3d": 1.19, "Ir 5d": 0.55, "O 2p": 0.019}}, "ground_state": {"method": "r²SCAN", "program": "our DFT code", "energy_above_hull_meV_per_atom": 116, "magnetic_order": "none"}, "notes_on_the_results": {"notes": ["Within 1.5 eV of the Fermi level the density of states, per eV and atom and averaged over about 0.1 eV, is highest (1.59) at +1.40 eV. Within 1.5 eV of the Fermi level it is lowest (0.27) at −0.75 eV.", "The remaining notes are on the crystal's structure and ground state.", "Another structure of this formula, one built by analogy with a form of Sc₃AuO, in space group R-3c, lies 98 meV per atom below the crystal."]}, "run_times": {"this_property": ["Our DFT code, r²SCAN single point with density of states (5 atoms, 8×8×8 k-mesh, 15×15×15 k-mesh for the density of states): 10 s on 4 vCPUs (AMD EPYC)."]}}